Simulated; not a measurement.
{"formula": "La6Se5", "space_group": "C2/m", "property": "optical response and colour of a metal", "method": {"name": "r²SCAN+rVV10", "program": "dft", "known_error": "In our tests on 21 metals, its reflectance near 633 nm missed the measured one by 4 percentage points in the median, but by 19 to 28 in copper, TiN and AuAl₂, and in an earlier test by 38 in VN."}, "notes": ["The spectrum is that of independent particles, without local fields or spin–orbit coupling. The free electrons' damping isn't calculated, but taken as 0.1 eV. The transitions between bands are smeared by 0.1 eV, and their lifetimes, which would smooth peaks and dips, are left out.", "A reflectance is a flat surface's at normal incidence, and the colour is that of its mirror reflection in daylight. They and ε are means over polarisations. The film is free-standing and has that mean ε, and the sunlight is AM1.5G. The sphere is far smaller than the wavelength, and a value for a range is a mean over photon energy.", "r²SCAN+rVV10 misplaces the f levels of La, so the transitions from or to them are unreliable.", "The lowest plasmon is taken as the first energy at which ε₁ rises through zero with an ε₂ under 2, or under 5 if that zero is sharp. The strongest peak of energy loss can lie far higher. Over 8 eV ε₁ often grazes zero, so the plasmon can be many eV wide, and another zero could have counted. Its energy hasn't been tested against measurement."], "structure": {"cell": {"a": 7.43, "b": 12.809, "c": 7.399, "beta": 109.49}, "sites": [["La", "4i", 0.2504, 0, 0.7545], ["La", "8j", 0.2498, 0.1677, 0.2492], ["Se", "2a", 0, 0, 0], ["Se", "4g", 0, 0.3316, 0], ["Se", "4h", 0, 0.1655, 0.5]], "relaxed_in": "r²SCAN+rVV10", "starting_structure": "a calculated one from the Alexandria database"}, "values": {"unscreened_plasma_energy_of_free_electrons_eV": 2.68, "least_unscreened_plasma_energy_over_polarisations_eV": 2.26, "polarisation_of_plasmon_and_onset": "in the direction in which the crystal conducts best", "lowest_plasmon_eV": 11.57, "interband_onset_eV": null, "reflectance_percent": {"450 nm": 26, "550 nm": 33, "633 nm": 44, "650 nm": 48}, "permittivity_at_633_nm": {"ε1": -2.3, "ε2": 4.8}, "interband_ε2": {"0.5 eV": 78, "0.75 eV": 43, "1 eV": 21, "1.25 eV": 11, "1.5 eV": 7.5, "2 eV": 4.7, "3 eV": 3.7, "5 eV": 5.5}, "plasmonic_quality_−ε1/ε2_at_633_nm": 0.47, "colour_CIELAB": {"L*": 65, "a*": 6, "b*": 13, "C*": 15}, "sunlight_absorbed_by_an_opaque_piece_percent": 47, "daylight_through_a_10_nm_film_percent": 62, "width_of_hyperbolic_range_eV": 0.0, "absorption_of_a_small_sphere_in_water_um2_per_um3": {"400 to 700 nm": 35, "700 to 1350 nm": 12}, "mean_interband_ε2_from_800_to_2500_nm": 28}, "ground_state": {"method": "r²SCAN+rVV10", "program": "dft", "energy_above_hull_meV_per_atom": 48, "magnetic_order": "none"}, "notes_on_the_results": {"notes": ["The free electrons' plasma energy is 2.68 eV (3.0 at 10° from a, 2.7 along b and 2.3 at 30° from c). The plasmon is given for light polarised in the direction in which the crystal conducts best. That polarisation's ε₁ first rises through zero at 2.29 eV, but with an ε₂ of 4.5 that is too damped to count as a plasmon. With such a loss a zero counts only if its width is under a fifth of its energy, and this one's width is 1.55 eV. The lowest zero that is sharp, or has little loss, is the plasmon at 11.57 eV.", "Up to 8 eV, the mean ε₂ of the transitions between bands has a local peak of 8.3 at 5.3 eV. For light polarised in the direction in which the crystal conducts best, the ε₂ of the transitions between bands is already over 1 at 0.3 eV, the lowest energy that is looked at, so no onset is given. A clear window, in which it stays under 1 just above the plasmon, is looked for only where the plasmon lies under 5 eV.", "At 633 nm, depending on the polarisation, the reflectance runs from 40 to 48%, a contrast of 8 points.", "Between 0.5 and 5 eV, a small sphere of it in water absorbs with its most prominent peak at 1.92 eV, where its cross-section for each volume is 41 μm² per μm³ and ε is −2.2 + 4.5i for the polarisation that absorbs most. The sphere's plasmon needs ε₁ near −3.5 and a small ε₂.", "From 2.29 eV to 2.41 eV, ε₁ is negative for one polarisation and positive for another, and that is the widest of several such stretches. But to count as hyperbolic it has to be larger in size than ε₂ in both, and no such range is 0.05 eV wide. Within that stretch it comes nearest at 2.35 eV, where ε is −0.32 + 4.4i along b and 0.34 + 4.5i at 14° from a."]}, "run_times": {"this_property": ["r²SCAN+rVV10 single point with independent-particle optics (11 atoms, 192 k-points, 237 bands, k·p interpolation between the k-points): 99 s on 16 vCPUs (AMD EPYC)."]}}